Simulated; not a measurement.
{"formula": "BaPdF5", "space_group": "C2/c", "property": "a calculation that gave no result", "of": {"calculation": "a fit to the energies of spin orders", "settings": {"transition": "Néel"}}, "method": {"name": "a fit to the energies of spin orders, for the crystal as relaxed in r²SCAN", "program": "The DFT code for the ground state"}, "notes": ["Those differ slightly, which adds to the error of any difference between the runs, and can by itself fail a check.", "The remaining notes are on the crystal's structure and ground state.", "r²SCAN can choose the wrong magnetic order, or give one to a crystal that really has none."], "caution": "The crystal's structure or ground state is in some doubt; see the notes after the results.", "structure": {"cell": {"a": 8.853, "b": 5.747, "c": 8.896, "beta": 114.31}, "sites": [["Ba", "4e", 0, 0.4901, 0.25], ["Pd", "4a", 0, 0, 0], ["F", "4e", 0, 0.9824, 0.25], ["F", "8f", 0.1242, 0.2919, 0.5508], ["F", "8f", 0.1924, 0.194, 0.1148]], "relaxed_in": "r²SCAN", "starting_structure": "a calculated one from the Alexandria database"}, "ground_state": {"method": "r²SCAN", "program": "dft", "energy_above_hull_meV_per_atom": 15, "magnetic_order": "antiferromagnetic"}, "notes_on_the_results": {"notes": ["The calculation in r²SCAN gave no ordering temperature. The couplings were to be fitted to the energies of collinear orders. 16 runs were made, in cells of up to 28 atoms, of which 13 are left out, for moments that changed their sizes or directions. The k-meshes have 24 to 48 points. That leaves too few to fix the couplings, so there are no values. Spins that turn over or change size with their order don't follow a Heisenberg model.", "The remaining notes are on the crystal's structure and ground state.", "Another structure of this formula, one built by analogy with a form of HgPdF₅, in space group P-1, lies 13 meV per atom below the crystal.", "Without a U, the gap in r²SCAN of a compound with moments on an open d shell can be several times too narrow."]}, "run_times": {"this_calculation": ["r²SCAN single point, 3 runs (14 atoms, 48 k-points, spin-polarised): 14 to 19 s each on 4 vCPUs (AMD EPYC), summing to 49 s.", "r²SCAN single point, 14 runs (28 atoms, 24 k-points, spin-polarised): 9 to 27 s each on 16 vCPUs (AMD EPYC), summing to 3.3 min.", "r²SCAN single point, 9 runs (28 atoms, spin-polarised): from 26 s (24 k-points) to 45 s (30 k-points) on 16 vCPUs (AMD EPYC), summing to 5.5 min.", "Together these used 2.4 vCPU-hours."]}}